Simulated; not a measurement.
{"material": "amorphous Si₄O₅N₂", "defect": "interstitial O", "method": "These results are calculated by density functional theory, in the hybrid HSE06 unless a key names another functional. The film is modelled by 6 periodic cells, with no surface, which were chosen from 32 for a low energy, a wide gap and few dangling bonds. First learned NEP potentials quenched them from the melt at about 4 K/ps and a chosen density, with springs against gas molecules, and the learned PET-MAD-S 1.6 annealed those. r²SCAN then aged each by keeping whichever of over 100 local disturbances lowered it, and r²SCAN+rVV10 relaxed it to zero stress. Plain r²SCAN then relaxed its atoms once more. Each site is a random hollow of a cell. The film only relaxes about the defect, and isn't melted or annealed with it. The search can move the defect by a bond or more, and to another place at each charge. Our plane-wave PAW DFT code relaxed each charge at fixed volume and spin, first in r²SCAN (500 eV) from distorted starts and from the neighbouring charges' structures, and then in HSE06 (450 eV) from the best of those, at the k-point (¼, ¼, ¼), with Γ too for the band edges. Spin–orbit coupling and zero-point motion are left out. Charged cells have Kumagai and Oba's correction, and vertical levels that of Gake et al., both in our own code, with the film's dielectric constants from perturbation theory in r²SCAN, at Γ in one to three of its cells.", "known_error": "In our tests, mostly on vacancies, H and main-group guests in oxides and nitrides, a site's thermodynamic level in HSE06 moved by 0.05 eV in VASP at the same structures (root mean square), by 0.2 in a cell four times as large, and by 0.2 with 60% more starts, which moved a mean of six sites by 0.1. Most hardly moved, and a few by 1 eV or more. Those starts moved HSE06's vertical levels by 0.4 eV, and formation energies in both HSE06 and r²SCAN by 0.2, apart from two sites in Si₃N₄. Where we compared them, HSE06's gaps of such cells lay from about 1.5 eV under measured ones (SiO₂ and AlN) to about 1 over (Nb₂O₅), so whether a level near an edge is in a real film's gap isn't settled.", "check_against_measurements": "We found no measured level of an identified defect in an amorphous nitride. In HSE06, eleven vertical levels in amorphous oxides were 0.9 eV from measured absorption, photoemission and detrapping energies (root mean square), which misses our bar of 0.6, though an absorption also has the attraction that these leave out. The error in a change was 1.2 eV, against 2.1 for predicting none. HSE06's thermodynamic levels in two silicate glasses failed against redox potentials in melts: under 80% of pairs were in order, and changes were worse than predicting none. A melt compensates each charge and these cells don't, and the errors follow the defect's charge, by about 1 eV for each unit.", "warnings": ["Some of these results are doubtful; see the notes after them."], "definitions": "A level is the Fermi level at which two relaxed charges are equal in energy, whatever barrier lies between them. A vertical level keeps the atoms of its first charge, and has no attraction between electron and hole. Each method's edges are its own highest filled and lowest empty levels of the same cell with nothing added. They can be tail states, and they and the film's own traps can lie on the miscoordinated atoms that a fast quench leaves. U is the level at which a charge gains an electron less that at which it loses one. It is given only at sites where every carrier is on or beside the defect, so its mean needn't be the difference of the mean levels. A carrier counts as spread if under about half of it lies in a sphere of 15 atoms' volume. So small a cell can't hold a shallow, hydrogen-like state. A state with no unpaired electron is spin-restricted. Each method has its own state of each charge, which is the lowest that it found, except that one with a spread carrier has to be 0.7 eV lower to count, and one with a carrier trapped elsewhere 0.5 eV. Charges that weren't tried can be lower, as the film itself can trap further carriers. A bond is any contact within 0.45 Å of the covalent radii's sum that no third atom bridges at over 80°. Formation energies have the Fermi level at the method's own valence edge, and exchange atoms with O₂ molecules. They leave out what the glass itself gained, where undoing the defect shows a gain. An atom's spin or share is that in its Voronoi cell.", "charges_tried": ["+1", "0", "−1", "−2"], "site": "1 of 6", "place_angstrom": [6.37, 3.98, 2.15], "the_host_cells_atoms_by_number_of_bonds_in_r2scan": {"N": {"3": 20}, "O": {"2": 50}, "Si": {"4": 40}}, "structure_before_relaxing_made_from_the_r2scan_host": {"lattice_angstrom": [[11.574, -0.04, 0.203], [-0.044, 11.236, -0.075], [0.204, -0.074, 11.599]], "positions_angstrom": {"N1": [2.67, 6.9, 1.96], "N2": [1.54, 3.91, 9.04], "N3": [3.67, 4.65, 10.01], "N4": [10.98, 0.37, 2.3], "N5": [0.62, 5.3, 3.11], "N6": [0.27, 7.25, 7.81], "N7": [1.15, 5.14, 0.28], "N8": [6.5, 8.74, 4.16], "N9": [10.29, 5.96, 1.54], "N10": [2.75, 3.07, 4.61], "N11": [1.92, 1.65, 2.44], "N12": [7.87, 10.14, 11.27], "N13": [1.7, 2.28, 6.72], "N14": [1.36, 7.11, 5.52], "N15": [8.42, 1.54, 7.54], "N16": [3.26, 4.47, 2.18], "N17": [1.49, 9.8, 2.0], "N18": [11.43, 2.34, 4.51], "N19": [8.1, 7.32, 2.9], "N20": [2.43, 0.16, 0.03], "O21": [5.03, 6.6, 9.18], "O22": [5.14, 10.23, 11.0], "O23": [9.09, 9.21, 4.62], "O24": [10.49, 8.68, 2.41], "O25": [7.11, 7.86, 7.9], "O26": [2.79, 9.64, 9.6], "O27": [0.71, 4.52, 5.67], "O28": [4.56, 1.7, 6.12], "O29": [4.95, 10.43, 5.58], "O30": [8.1, 6.98, 5.73], "O31": [11.71, 1.29, 11.48], "O32": [6.52, 8.1, 10.41], "O33": [8.93, 1.25, 0.52], "O34": [4.67, 2.24, 2.72], "O35": [6.33, 2.94, 8.44], "O36": [5.36, 6.6, 2.75], "O37": [9.65, 4.29, 3.81], "O38": [0.66, 7.75, 0.39], "O39": [8.67, 1.97, 4.79], "O40": [6.57, 4.82, 10.17], "O41": [9.39, 6.57, 8.12], "O42": [7.19, 5.27, 7.56], "O43": [3.96, 11.08, 2.03], "O44": [6.07, 8.76, 1.37], "O45": [10.72, 8.95, 6.55], "O46": [6.19, 0.11, 3.42], "O47": [8.95, 7.99, 0.44], "O48": [11.11, 3.14, 2.02], "O49": [4.96, 9.07, 8.33], "O50": [9.83, 3.55, 6.44], "O51": [6.29, 0.99, 0.99], "O52": [2.81, 6.11, 7.8], "O53": [3.79, 3.86, 7.25], "O54": [8.78, 3.76, 8.95], "O55": [-0.03, 10.13, 4.14], "O56": [10.63, 6.48, 5.3], "O57": [3.46, 11.07, 7.55], "O58": [9.87, 8.58, 9.67], "O59": [10.29, 10.28, -0.01], "O60": [2.61, 8.63, 7.2], "O61": [1.62, 1.22, 9.22], "O62": [2.36, 2.65, 11.34], "O63": [7.38, 11.01, 5.55], "O64": [10.97, 2.32, 8.45], "O65": [6.02, 0.39, 7.92], "O66": [7.38, 1.24, 10.1], "O67": [10.99, 6.29, 10.4], "O68": [3.18, 8.76, 0.27], "O69": [9.99, 0.11, 6.04], "O70": [4.81, 6.0, 0.34], "Si71": [4.82, 0.29, 6.83], "Si72": [9.46, 7.47, 1.89], "Si73": [10.55, 7.19, 9.12], "Si74": [10.32, 9.93, 5.36], "Si75": [7.99, 6.66, 7.31], "Si76": [7.72, 0.6, 11.55], "Si77": [11.48, 6.28, 0.26], "Si78": [3.31, 2.71, 6.21], "Si79": [10.71, 4.64, 2.61], "Si80": [1.83, 5.39, 1.9], "Si81": [1.97, 8.3, 1.23], "Si82": [9.33, 9.21, 11.08], "Si83": [0.55, 5.83, 4.74], "Si84": [7.03, 1.47, 8.54], "Si85": [4.16, 6.0, 1.83], "Si86": [5.09, 5.49, 10.39], "Si87": [9.56, 2.81, 7.87], "Si88": [7.22, 4.23, 8.8], "Si89": [0.19, 1.89, 2.67], "Si90": [10.39, 0.54, 0.69], "Si91": [3.44, 9.58, 8.15], "Si92": [3.52, 10.02, 10.98], "Si93": [2.18, 4.1, 10.68], "Si94": [6.43, 7.84, 2.67], "Si95": [6.4, 9.29, 11.47], "Si96": [2.42, 0.09, 1.76], "Si97": [11.45, 9.98, 2.73], "Si98": [1.88, 7.21, 7.16], "Si99": [5.89, 7.92, 8.93], "Si100": [1.03, 2.44, 8.3], "Si101": [5.31, 0.81, 2.28], "Si102": [11.34, 7.48, 6.39], "Si103": [2.99, 4.64, 8.42], "Si104": [8.55, 0.85, 5.99], "Si105": [1.13, 3.0, 5.26], "Si106": [1.7, 1.26, 10.84], "Si107": [8.04, 8.01, 4.49], "Si108": [6.23, 10.35, 4.61], "Si109": [3.19, 2.88, 2.95], "Si110": [9.87, 3.07, 4.88], "O111": [6.37, 3.98, 2.15]}}, "gap_in_hse06_ev": 5.95, "gap_in_r2scan_ev": 4.99, "levels": [{"charges": "+1/0", "above_valence_edge_in_hse06_ev": 1.25, "below_conduction_edge_in_hse06_ev": 4.7, "above_valence_edge_in_r2scan_ev": 0.61}, {"charges": "0/−1", "above_valence_edge_in_hse06_ev": 3.91, "below_conduction_edge_in_hse06_ev": 2.03, "above_valence_edge_in_r2scan_ev": 2.93}, {"charges": "−1/−2", "above_valence_edge_in_hse06_ev": 2.94, "below_conduction_edge_in_hse06_ev": 3.01, "above_valence_edge_in_r2scan_ev": 2.42}, {"charges": "0/−2", "above_valence_edge_in_hse06_ev": 3.43, "below_conduction_edge_in_hse06_ev": 2.52, "above_valence_edge_in_r2scan_ev": 2.68}], "vertical_levels": [{"from_charge": "+1", "to_charge": "0", "above_valence_edge_in_hse06_ev": 2.76, "below_conduction_edge_in_hse06_ev": 3.19}, {"from_charge": "0", "to_charge": "+1", "above_valence_edge_in_hse06_ev": -0.18, "below_conduction_edge_in_hse06_ev": 6.12, "notes_on_hse06": ["Here it lies within the valence band."]}, {"from_charge": "−1", "to_charge": "−2", "above_valence_edge_in_hse06_ev": 4.56, "below_conduction_edge_in_hse06_ev": 1.39}], "u_by_charge_in_hse06_ev": {"0": 2.67, "−1": -0.97}, "states_in_hse06": [{"charge": "+1", "unpaired_electrons": 1, "carriers": "on or beside the defect", "lowest_of_the_charges_tried_at_fermi_levels": "below 1.25 eV", "formation_energy_in_hse06_ev": -1.93, "formation_energy_in_r2scan_ev": -1.37, "correction_included_in_hse06_ev": 0.38, "bonds_of_the_added_O": "N at 1.32, Si at 1.74 Å", "O_atoms_that_moved_over_1.2_angstrom_and_may_have_moved_the_defect": 1, "new_bonds_between_anions": ["N16–O111 at 1.32 Å"], "atoms_with_most_spin": [{"atom": "N16", "spin": 0.59, "from_the_added_atom_angstrom": 1.3, "bonds": "O at 1.32, Si at 1.81, Si at 1.84 Å"}, {"atom": "O111", "spin": 0.31}], "unpaired_electrons_tried_in_either_method": [1, 3], "starts": {"HSE06": 1, "r²SCAN": 17}, "largest_force_ev_per_angstrom": 0.012, "relaxed_positions_of_atoms_that_moved_over_0.15_angstrom": {"N11": [1.83, 1.46, 2.5], "N16": [3.01, 4.17, 2.21], "O34": [4.57, 2.12, 2.71], "O36": [5.38, 6.92, 2.67], "O44": [6.18, 8.94, 1.33], "O70": [4.83, 6.29, 0.17], "Si85": [4.29, 6.37, 1.67], "Si94": [6.53, 8.06, 2.63], "Si109": [3.06, 2.54, 3.08], "O111": [4.21, 4.7, 2.14]}}, {"charge": "0", "unpaired_electrons": 0, "carriers": "on or beside the defect", "lowest_of_the_charges_tried_at_fermi_levels": "above 1.25 eV and below 3.43 eV", "formation_energy_in_hse06_ev": -0.69, "formation_energy_in_r2scan_ev": -0.76, "bonds_of_the_added_O": "N at 1.46, Si at 1.64 Å", "O_atoms_that_moved_over_1.2_angstrom_and_may_have_moved_the_defect": 1, "new_bonds_between_anions": ["N16–O111 at 1.46 Å"], "other_minima": [{"uncorrected_energy_over_this_in_hse06_ev": 1.43, "unpaired_electrons": 0}], "unpaired_electrons_tried_in_either_method": [0, 2], "starts": {"HSE06": 2, "r²SCAN": 22}, "largest_force_ev_per_angstrom": 0.011, "relaxed_positions_of_atoms_that_moved_over_0.15_angstrom": {"N8": [6.6, 8.85, 4.17], "N11": [1.84, 1.47, 2.48], "N12": [7.89, 10.19, 11.11], "N16": [3.0, 4.12, 2.06], "O34": [4.57, 2.12, 2.71], "O36": [5.37, 7.0, 2.69], "O44": [6.22, 9.01, 1.35], "O70": [4.83, 6.17, 0.27], "Si85": [4.29, 6.27, 1.79], "Si94": [6.54, 8.09, 2.64], "Si109": [3.06, 2.64, 2.99], "O111": [4.21, 4.79, 2.52]}}, {"charge": "−1", "unpaired_electrons": 1, "carriers": "on or beside the defect", "formation_energy_in_hse06_ev": 3.23, "formation_energy_in_r2scan_ev": 2.17, "correction_included_in_hse06_ev": 0.25, "bonds_of_the_added_O": "Si at 1.64, Si at 1.67 Å", "O_atoms_that_moved_over_1.2_angstrom_and_may_have_moved_the_defect": 1, "atoms_with_most_spin": [{"atom": "N16", "spin": 0.72, "from_the_added_atom_angstrom": 2.3, "bonds": "Si at 1.68, Si at 1.69 Å"}, {"atom": "O111", "spin": 0.11}, {"atom": "N11", "spin": 0.1, "from_the_added_atom_angstrom": 4.5, "bonds": "Si at 1.66, Si at 1.66 Å"}], "other_minima": [{"uncorrected_energy_over_this_in_hse06_ev": 0.18, "unpaired_electrons": 1}], "unpaired_electrons_tried_in_either_method": [1], "starts": {"HSE06": 2, "r²SCAN": 24}, "largest_force_ev_per_angstrom": 0.027, "relaxed_positions_of_atoms_that_moved_over_0.15_angstrom": {"N1": [2.67, 6.68, 1.91], "N4": [10.82, 0.28, 2.33], "N7": [1.0, 5.05, 0.18], "N8": [6.58, 8.89, 4.19], "N10": [2.89, 3.15, 4.64], "N11": [1.72, 1.38, 2.47], "N12": [7.86, 10.21, 11.05], "N16": [2.7, 3.88, 1.84], "N20": [2.35, 0.03, 0.0], "O26": [2.78, 9.45, 9.61], "O36": [5.26, 7.18, 2.65], "O44": [6.26, 9.15, 1.39], "O62": [2.34, 2.53, 11.24], "O70": [4.88, 5.82, 0.48], "Si80": [1.71, 5.24, 1.79], "Si85": [4.3, 6.1, 1.99], "Si94": [6.5, 8.16, 2.64], "Si109": [3.67, 3.39, 3.12], "O111": [4.46, 4.85, 3.04]}}, {"charge": "−2", "unpaired_electrons": 0, "lowest_of_the_charges_tried_at_fermi_levels": "above 3.43 eV", "formation_energy_in_hse06_ev": 6.17, "formation_energy_in_r2scan_ev": 4.59, "correction_included_in_hse06_ev": 1.13, "bonds_of_the_added_O": "Si at 1.65, Si at 1.72 Å", "O_atoms_that_moved_over_1.2_angstrom_and_may_have_moved_the_defect": 1, "unpaired_electrons_tried_in_either_method": [0], "starts": {"HSE06": 2, "r²SCAN": 14}, "largest_force_ev_per_angstrom": 0.013, "relaxed_positions_of_atoms_that_moved_over_0.15_angstrom": {"N4": [10.78, 0.28, 2.33], "N10": [2.91, 3.2, 4.63], "N11": [1.7, 1.36, 2.49], "N12": [7.85, 10.21, 11.07], "N16": [3.08, 4.3, 1.87], "O21": [5.07, 6.51, 9.34], "O34": [4.8, 2.31, 2.75], "O36": [5.18, 7.13, 2.58], "O44": [6.25, 9.13, 1.4], "O70": [4.93, 5.78, 0.52], "Si85": [4.24, 5.86, 2.07], "Si86": [5.11, 5.39, 10.56], "Si94": [6.42, 8.09, 2.63], "Si105": [1.24, 3.02, 5.16], "Si109": [3.83, 3.56, 3.18], "O111": [4.81, 4.88, 3.37]}}], "notes_on_the_results": {"warnings": ["HSE06 often shares a hole between two O in silica, as at five of our six sites of Al there, where spin resonance finds it on one."]}}